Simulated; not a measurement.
{"formula": "C15H21BrO", "space_group": "P2_1", "property": "orbital make-up of the electronic states", "method": {"name": "r²SCAN+rVV10, with Löwdin's projections of the states", "program": "our DFT code", "known_error": "In our tests on 61 crystals, our DFT code and VASP agreed within 0.05 eV on a centre and 1 point on a share nine times in ten, but another choice of orbitals often changes a share by 10 to 60% of itself, and typically moves a centre by 0.1 eV, or by 0.3 for an early metal's d and 0.7 for a metal's p."}, "notes": ["Our DFT code projects the states on free atoms' orbitals, made orthogonal by Löwdin's method, and our own script averages over energy, so counts and shares are approximate.", "A shell's centre is the mean energy of the middle 80% of its filled states, over all its element's atoms, and its marks are the means around their 10% and 90% points. Its count includes its share of the bonds, so a formally empty shell has one too.", "What a shell has below the lowest energy that is counted, as in the 2s bands of N, O and F, is left out, so its count can be short.", "Energies are from the valence-band top, and states are counted down to −12 eV. A shell may have gaps between its marks, so its centre is a mean and needn't be a level. Weight in a distant band can pull a mark far out, and the centre too.", "The shares of the highest filled and the lowest empty state are means over any states that are degenerate with them. Those within 0.3 eV can differ, since a flatter band nearby can outweigh that state.", "The rest of the states lies in shells that aren't named, such as most elements' outer s, or in no orbital, as between the atoms.", "These states are calculated without spin–orbit coupling, which would split Br 4p.", "The remaining notes are on the crystal's structure and ground state.", "In a crystal of molecules, the gap in r²SCAN+rVV10 was typically 35 to 45% narrower than by G₀W₀ in our tests."], "structure": {"cell": {"a": 7.034, "b": 12.124, "c": 7.399, "beta": 91.98}, "sites": [["C", "2a", 0.0086, 0, 0.3136], ["C", "2a", 0.0331, 0.5436, 0.5021], ["C", "2a", 0.0518, 0.6722, 0.5204], ["C", "2a", 0.0908, 0.9956, 0.6481], ["C", "2a", 0.1142, 0.5527, 0.833], ["C", "2a", 0.2568, 0.5398, 0.4832], ["C", "2a", 0.2634, 0.6559, 0.571], ["C", "2a", 0.3027, 0.5908, 0.7561], ["C", "2a", 0.3221, 0.7244, 0.019], ["C", "2a", 0.3753, 0.4922, 0.6423], ["C", "2a", 0.4071, 0.2042, 0.1933], ["C", "2a", 0.4145, 0.7382, 0.5177], ["C", "2a", 0.4352, 0.6438, 0.9043], ["C", "2a", 0.4772, 0.2925, 0.3231], ["C", "2a", 0.4788, 0.0521, 0.9767], ["H", "2a", 0.0407, 0.2148, 0.3861], ["H", "2a", 0.0595, 0.0333, 0.7777], ["H", "2a", 0.0361, 0.7105, 0.3869], ["H", "2a", 0.033, 0.6222, 0.8852], ["H", "2a", 0.0692, 0.9065, 0.6588], ["H", "2a", 0.1354, 0.494, 0.9436], ["H", "2a", 0.2411, 0.0092, 0.6226], ["H", "2a", 0.2302, 0.6796, 0.1095], ["H", "2a", 0.2312, 0.7793, 0.9371], ["H", "2a", 0.2979, 0.5268, 0.3439], ["H", "2a", 0.3456, 0.4092, 0.6925], ["H", "2a", 0.3183, 0.1445, 0.2622], ["H", "2a", 0.3498, 0.8017, 0.4307], ["H", "2a", 0.3567, 0.3384, 0.3736], ["H", "2a", 0.3768, 0.0025, 0.0499], ["H", "2a", 0.4175, 0.7753, 0.1031], ["H", "2a", 0.405, 0.0875, 0.8584], ["H", "2a", 0.4107, 0.4969, 0.0699], ["H", "2a", 0.4333, 0.8514, 0.7466], ["H", "2a", 0.473, 0.9976, 0.3841], ["H", "2a", 0.4811, 0.1951, 0.5639], ["O", "2a", 0.1295, 0.931, 0.284], ["Br", "2a", 0.2181, 0.2722, 0.0168]], "relaxed_in": "r²SCAN+rVV10", "starting_structure": "a measured one from the Crystallography Open Database"}, "values": {"filled_shells": {"C 2p": {"electrons_per_atom": 2.9, "centre_eV": -4.36, "lower_mark_eV": -8.4, "upper_mark_eV": -1.4}, "H 1s": {"electrons_per_atom": 0.7, "centre_eV": -4.92, "lower_mark_eV": -10.0, "upper_mark_eV": -2.0}, "O 2p": {"electrons_per_atom": 4.6, "centre_eV": -3.28, "lower_mark_eV": -6.5, "upper_mark_eV": -0.1}, "Br 4p": {"electrons_per_atom": 5.1, "centre_eV": -1.76, "lower_mark_eV": -4.7, "upper_mark_eV": -0.9}}, "shares_within_0.3_eV_of_the_valence_band_top_percent": {"O 2p": 57, "C 2p": 34, "H 1s": 4, "Br 4p": 1, "the rest": 3}, "shares_within_0.3_eV_of_the_conduction_band_bottom_percent": {"C 2p": 57, "O 2p": 25, "H 1s": 7, "Br 4p": 3, "the rest": 9}, "shares_of_the_highest_filled_state_percent": {"O 2p": 57, "C 2p": 35, "H 1s": 4, "Br 4p": 1, "the rest": 3}, "shares_of_the_lowest_empty_state_percent": {"C 2p": 55, "O 2p": 23, "H 1s": 8, "Br 4p": 3, "the rest": 11}}, "ground_state": {"method": "r²SCAN+rVV10", "program": "our DFT code", "energy_above_hull_meV_per_atom": 145, "magnetic_order": "none"}, "notes_on_the_results": {"notes": ["The remaining notes are on the crystal's structure and ground state.", "Its volume ends 7% smaller than in the measured structure from which it began. The calculation leaves out thermal and zero-point expansion."]}, "run_times": {"this_property": ["Our DFT code, r²SCAN+rVV10 single point with density of states (76 atoms, 48 k-points, 320-point k-mesh for the density of states): 3.1 min on 16 vCPUs (AMD EPYC)."]}}